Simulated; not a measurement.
{"formula": "Ti6CON", "space_group": "P4_2nm", "property": "optical response and colour of a metal", "method": {"name": "r²SCAN", "program": "dft", "known_error": "In our tests on 21 metals, its reflectance near 633 nm missed the measured one by 4 percentage points in the median, but by 19 to 28 in copper, TiN and AuAl₂, and in an earlier test by 38 in VN."}, "notes": ["The spectrum is that of independent particles, without local fields or spin–orbit coupling. The free electrons' damping isn't calculated, but taken as 0.1 eV. The transitions between bands are smeared by 0.1 eV, and their lifetimes, which would smooth peaks and dips, are left out.", "A reflectance is a flat surface's at normal incidence, and the colour is that of its mirror reflection in daylight. They and ε are means over polarisations. The film is free-standing and has that mean ε, and the sunlight is AM1.5G. The sphere is far smaller than the wavelength, and a value for a range is a mean over photon energy.", "The lowest plasmon is taken as the first energy at which ε₁ rises through zero with an ε₂ under 2, or under 5 if that zero is sharp. The strongest peak of energy loss can lie far higher. Over 8 eV ε₁ often grazes zero, so the plasmon can be many eV wide, and another zero could have counted. Its energy hasn't been tested against measurement."], "structure": {"cell": {"a": 4.961, "c": 9.137}, "sites": [["Ti", "4c", 0.2014, 0.2014, 0], ["Ti", "4c", 0.2051, 0.2051, 0.3296], ["Ti", "4c", 0.2053, 0.2053, 0.6613], ["C", "2a", 0, 0, 0.8294], ["O", "2a", 0, 0, 0.496], ["N", "2a", 0, 0, 0.1655]], "relaxed_in": "r²SCAN", "starting_structure": "a calculated one from the Alexandria database"}, "values": {"unscreened_plasma_energy_of_free_electrons_eV": 3.17, "least_unscreened_plasma_energy_over_polarisations_eV": 2.49, "polarisation_of_plasmon_and_onset": "along c", "lowest_plasmon_eV": 14.95, "interband_onset_eV": null, "reflectance_percent": {"450 nm": 48, "550 nm": 50, "633 nm": 50, "650 nm": 50}, "permittivity_at_633_nm": {"ε1": 4.6, "ε2": 20}, "interband_ε2": {"0.5 eV": 42, "0.75 eV": 33, "1 eV": 27, "1.25 eV": 21, "1.5 eV": 19, "2 eV": 19, "3 eV": 14, "5 eV": 8.4}, "colour_CIELAB": {"L*": 76, "a*": 0, "b*": 1, "C*": 1}, "sunlight_absorbed_by_an_opaque_piece_percent": 47, "daylight_through_a_10_nm_film_percent": 24, "width_of_hyperbolic_range_eV": 0.0, "absorption_of_a_small_sphere_in_water_um2_per_um3": {"400 to 700 nm": 15, "700 to 1350 nm": 6.2}, "mean_interband_ε2_from_800_to_2500_nm": 27}, "ground_state": {"method": "r²SCAN", "program": "dft", "energy_above_hull_meV_per_atom": 8, "magnetic_order": "none"}, "notes_on_the_results": {"notes": ["The free electrons' plasma energy is 3.17 eV (2.5 across c and 4.2 along c). The plasmon is given for light polarised along c, where the crystal conducts best. That polarisation's ε₁ first rises through zero at 1.42 eV, but with an ε₂ of 15 that is too damped to count as a plasmon. The lowest zero that is sharp, or has little loss, is the plasmon at 14.95 eV.", "For light polarised along c, the ε₂ of the transitions between bands is already over 1 at 0.3 eV, the lowest energy that is looked at, so no onset is given. A clear window, in which it stays under 1 just above the plasmon, is looked for only where the plasmon lies under 5 eV.", "At 633 nm, depending on the polarisation, it reflects 51% across c and 48% along c, a contrast of 4 points by the unrounded values.", "The absorption of a small sphere of it in water has no strong, clear peak between 0.5 and 5 eV, but rises to 57 μm² per μm³ by 5 eV. The sphere's plasmon needs ε₁ near −3.5 and a small ε₂.", "From 2.81 eV to 3.78 eV, ε₁ is negative for one polarisation and positive for another, and that is the widest of several such stretches. But to count as hyperbolic it has to be larger in size than ε₂ in both, and no such range is 0.05 eV wide. Within that stretch it comes nearest at 3.24 eV, where ε is −3.2 + 12i across c and 3.9 + 9.7i along c."]}, "run_times": {"this_property": ["r²SCAN single point with independent-particle optics (18 atoms, 294 k-points, 147-point k-mesh for the optics, 222 bands, k·p interpolation between the k-points): 2.9 min on 4 vCPUs (Intel Xeon)."]}}